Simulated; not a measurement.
{"formula": "BiScCr2O6", "space_group": "R3", "property": "refractive index and optical absorption", "method": {"name": "r²SCAN+U by independent particles, moved to HSE06's gap, without excitons, local fields, phonons or spin–orbit coupling", "program": "dft", "known_error": "We have no test on magnets, and in our tests on 54 other crystals with direct gaps over 1.2 eV, it missed the refractive index measured below the gap by 3% on average."}, "notes": ["In a magnet one shift for all transitions is crude, and those within an ion's own shell, which colour many such crystals, are missing. If p, d or f levels of Bi form a band edge, spin–orbit coupling mixes them, which can brighten a weak or forbidden transition, though not one that parity forbids.", "Spin–orbit coupling, which is left out, narrows the band gap by an estimated 0.16 eV, and may move the onsets by as much.", "The onsets share the error of HSE06's gap. In our tests on 44 magnetic insulators of 3d metals, HSE06 missed the measured gap, mostly an edge of absorption, by 0.7 eV on average, and was usually too wide.", "The remaining notes are on the crystal's structure and ground state.", "In our tests on oxides, the gap in r²SCAN with a U missed measured ones by 0.5 eV on average, and was about as often too wide as too narrow.", "With spin–orbit coupling a gap in r²SCAN+U is usually too narrow, so it needn't be nearer the real one than the gap without.", "r²SCAN+U can choose the wrong magnetic order, or give one to a crystal that really has none."], "values": {"refractive_index_at_long_wavelengths": 2.33, "electronic_permittivity": 5.43, "refractive_index_at_589_nm": 2.42, "refractive_index_at_589_nm_by_polarisation": {"across c": 2.43, "along c": 2.39}, "birefringence_at_long_wavelengths": 0.034, "birefringence_at_589_nm": 0.032, "abbe_number": 21, "onset_of_direct_absorption_at_1_per_μm_eV": 3.76, "onset_above_band_gap_eV": 0.06, "onset_of_direct_absorption_at_10_per_μm_eV": 4.21, "direct_absorption_at_589_nm_per_μm": 0, "efficiency_of_an_ideal_solar_cell_0.5_μm_thick_by_direct_absorption_percent": 0.4}, "structure": {"cell": {"a": 5.352, "c": 13.627}, "sites": [["Bi", "3a", 0, 0, 0], ["Sc", "3a", 0, 0, 0.4844], ["Cr", "3a", 0, 0, 0.2731], ["Cr", "3a", 0, 0, 0.7761], ["O", "9b", 0.0139, 0.6294, 0.5331], ["O", "9b", 0.0201, 0.4318, 0.0361]], "relaxed_in": "r²SCAN+U (U = 1 eV on Cr)", "starting_structure": "a calculated one from the Alexandria database"}, "ground_state": {"method": "r²SCAN+U", "program": "dft", "energy_above_hull_meV_per_atom": 71, "magnetic_order": "antiferromagnetic"}, "notes_on_the_results": {"notes": ["Every transition is moved up by 0.96 eV, which makes the least direct gap 3.70 eV, as in HSE06. That is also its band gap.", "The transition across r²SCAN+U's least direct gap is weak: its Kane energy 2|p|²/m is 0.02 eV, as a mean over polarisations (0.01 across c and 0.02 along c). The first transition at that point whose mean Kane energy is 1 eV or more lies 2.15 eV higher.", "The polarisations' onsets lie close together: their spread, from where one reaches 1 per μm to where all do, is 0.02 eV.", "Up to 11 eV, the mean ε₂, smoothed by 0.1 eV, has a peak of 8.9 at 7.4 eV."]}, "run_times": {"this_property": ["HSE06 single point with band energies (20 atoms, 32 k-points, bands at 1 k-point, spin-polarised): 62 s on 16 vCPUs (AMD EPYC).", "r²SCAN+U single point with independent-particle optics, 2 runs (20 atoms, 196 k-points, spin-polarised): 32 s (1 k-point for the optics, 60 empty bands) and 24 min (83 empty bands, k·p interpolation between the k-points) on 16 vCPUs.", "Together these used 6.8 vCPU-hours."]}}